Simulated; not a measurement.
{"formula": "YbRhAl", "space_group": "Pnma", "property": "optical response and colour of a metal", "method": {"name": "r²SCAN", "program": "dft", "known_error": "In our tests on 21 metals, its reflectance near 633 nm missed the measured one by 4 percentage points in the median, but by 19 to 28 in copper, TiN and AuAl₂, and in an earlier test by 38 in VN."}, "notes": ["The spectrum is that of independent particles, without local fields or spin–orbit coupling. The free electrons' damping isn't calculated, but taken as 0.1 eV. The transitions between bands are smeared by 0.1 eV, and their lifetimes, which would smooth peaks and dips, are left out.", "A reflectance is a flat surface's at normal incidence, and the colour is that of its mirror reflection in daylight. They and ε are means over polarisations. The film is free-standing and has that mean ε, and the sunlight is AM1.5G. The sphere is far smaller than the wavelength, and a value for a range is a mean over photon energy. The dip is the lowest clear local minimum from 390 to 750 nm, and its place is only rough.", "Correlation, which makes the electrons of a narrow f band heavier, is left out, so the real plasma energies are probably lower. r²SCAN misplaces the f levels of Yb, so the transitions from or to them are unreliable.", "The lowest plasmon is taken as the first energy at which ε₁ rises through zero with an ε₂ under 2, or under 5 if that zero is sharp. The strongest peak of energy loss can lie far higher. Over 8 eV ε₁ often grazes zero, so the plasmon can be many eV wide, and another zero could have counted. Its energy hasn't been tested against measurement.", "The remaining notes are on the crystal's structure and ground state.", "r²SCAN binds trivalent Yb too weakly, by about 0.6 eV for each Yb atom beyond its usual error, and divalent YbCl₂ by 0.4, in our tests against measurement. It also puts Yb's filled 4f levels too high, which narrows the gap of a compound of divalent Yb or closes it."], "caution": "The crystal's structure or ground state is in some doubt; see the notes after the results.", "structure": {"cell": {"a": 6.941, "b": 4.089, "c": 7.892}, "sites": [["Yb", "4c", 0.0292, 0.25, 0.1765], ["Rh", "4c", 0.2771, 0.25, 0.8759], ["Al", "4c", 0.1384, 0.25, 0.5591]], "relaxed_in": "r²SCAN", "starting_structure": "a measured one from the Crystallography Open Database"}, "values": {"unscreened_plasma_energy_of_free_electrons_eV": 3.23, "least_unscreened_plasma_energy_over_polarisations_eV": 2.67, "polarisation_of_plasmon_and_onset": "along b", "lowest_plasmon_eV": 14.9, "interband_onset_eV": null, "reflectance_percent": {"450 nm": 53, "550 nm": 55, "633 nm": 56, "650 nm": 57}, "permittivity_at_633_nm": {"ε1": -3.9, "ε2": 17}, "dip_in_reflectance": {"wavelength_nm": 440, "reflectance_percent": 53}, "interband_ε2": {"0.5 eV": 87, "0.75 eV": 68, "1 eV": 36, "1.25 eV": 34, "1.5 eV": 26, "2 eV": 17, "3 eV": 14, "5 eV": 5.1}, "plasmonic_quality_−ε1/ε2_at_633_nm": 0.23, "colour_CIELAB": {"L*": 79, "a*": -1, "b*": 1, "C*": 1}, "sunlight_absorbed_by_an_opaque_piece_percent": 38, "daylight_through_a_10_nm_film_percent": 25, "width_of_hyperbolic_range_eV": 0.0, "absorption_of_a_small_sphere_in_water_um2_per_um3": {"400 to 700 nm": 17, "700 to 1350 nm": 4.9}, "mean_interband_ε2_from_800_to_2500_nm": 47}, "ground_state": {"method": "r²SCAN", "program": "dft", "energy_above_hull_meV_per_atom": 0, "magnetic_order": "none"}, "notes_on_the_results": {"notes": ["The free electrons' plasma energy is 3.23 eV (3.1 along a, 3.8 along b and 2.7 along c). The plasmon is given for light polarised along b, where the crystal conducts best. That polarisation's ε₁ first rises through zero at 6.73 eV, but with an ε₂ of 3.3 that is too damped to count as a plasmon. With such a loss a zero counts only if its width is under a fifth of its energy, and this one's width is 2.20 eV. The lowest zero that is sharp, or has little loss, is the plasmon at 14.90 eV.", "For light polarised along b, the ε₂ of the transitions between bands is already over 1 at 0.3 eV, the lowest energy that is looked at, so no onset is given. A clear window, in which it stays under 1 just above the plasmon, is looked for only where the plasmon lies under 5 eV.", "At 633 nm, depending on the polarisation, it reflects 59% along a, 58% along b and 50% along c, a contrast of 8 points by the unrounded values.", "The absorption of a small sphere of it in water has no strong, clear peak between 0.5 and 5 eV, but rises to 81 μm² per μm³ by 5 eV. The sphere's plasmon needs ε₁ near −3.5 and a small ε₂.", "From 7.48 eV to 8 eV, the highest that is looked at, ε₁ is negative for one polarisation and positive for another, and that is the widest of several such stretches. But to count as hyperbolic it has to be larger in size than ε₂ in both, and no such range is 0.05 eV wide. Within that stretch it comes nearest at 7.60 eV, where ε is −0.05 + 3.4i along a, 0.26 + 3.0i along b and −0.26 + 3.1i along c.", "The remaining notes are on the crystal's structure and ground state.", "Learned potentials relaxed some other structures of this formula and put them higher, and DFT didn't calculate them, so one may still be lower.", "Spin–orbit coupling takes the ground state's density of states at the Fermi level from 0.87 to 1.61 per eV per atom. So large a change may come from a sharp peak, and is then unreliable."]}, "run_times": {"this_property": ["r²SCAN single point with independent-particle optics (12 atoms, 270 k-points, 106 empty bands, k·p interpolation between the k-points): 63 min on 4 vCPUs (AMD EPYC)."]}}